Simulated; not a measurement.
{"formula": "Bi14WO24", "space_group": "P1", "property": "infrared spectrum", "method": {"name": "r²SCAN, from the harmonic vibrations at Γ and the Born charges", "program": "dft", "known_error": "In our tests of r²SCAN on 200 measured infrared and Raman lines of 41 crystals, half of the frequencies were within 1.6% and nine in ten within 7%, soft ones worst, but no intensity was compared with a measurement."}, "notes": ["By symmetry, the optical modes are 114A, seen in both Raman and infrared spectra.", "Only a few kinds of bond are examined in naming a mode's motion, so it may also stretch others.", "The lines are at their harmonic, transverse frequencies. Stability away from Γ wasn't calculated. Intensities are areas, averaged over directions and for a mole of the formula as it's written. A relative one has the largest as 100. Only the main shares of the kinetic energy are given.", "r²SCAN can greatly overstate the polar distortion of a salt of Pb or Bi, and the frequencies and the static permittivity may then be well off.", "The values leave out spin–orbit coupling.", "The remaining notes are on the crystal's structure and ground state.", "With spin–orbit coupling a gap in r²SCAN is usually too narrow, so it needn't be nearer the real one than the gap without."], "caution": "Some of these results are doubtful; see the notes after them.", "values": {"infrared_active_lines": 114, "strongest_line_cm-1": 202, "its_intensity_km_per_mol": 2370, "total_intensity_km_per_mol": 34829, "highest_polar_longitudinal_frequency_cm-1": 935, "lines": [{"frequency_cm-1": 24, "symmetry": "A", "relative_intensity": 0, "raman_active": true, "kinetic_energy": "O 64%, Bi 29%", "motion": "turns WO₄ groups"}, {"frequency_cm-1": 29, "symmetry": "A", "relative_intensity": 0, "raman_active": true, "kinetic_energy": "Bi 81%, O 19%"}, {"frequency_cm-1": 31, "symmetry": "A", "relative_intensity": 1, "raman_active": true, "kinetic_energy": "Bi 78%, O 20%"}, {"frequency_cm-1": 39, "symmetry": "A", "relative_intensity": 1, "raman_active": true, "kinetic_energy": "Bi 53%, W 24%, O 22%"}, {"frequency_cm-1": 43, "symmetry": "A", "relative_intensity": 0, "raman_active": true, "kinetic_energy": "Bi 72%, O 21%"}, {"frequency_cm-1": 45, "symmetry": "A", "relative_intensity": 1, "raman_active": true, "kinetic_energy": "Bi 89%"}, {"frequency_cm-1": 51, "symmetry": "A", "relative_intensity": 5, "raman_active": true, "kinetic_energy": "W 39%, Bi 36%, O 25%"}, {"frequency_cm-1": 54, "symmetry": "A", "relative_intensity": 3, "raman_active": true, "kinetic_energy": "Bi 44%, W 33%, O 23%"}, {"frequency_cm-1": 56, "symmetry": "A", "relative_intensity": 0, "raman_active": true, "kinetic_energy": "Bi 84%"}, {"frequency_cm-1": 58, "symmetry": "A", "relative_intensity": 2, "raman_active": true, "kinetic_energy": "Bi 72%"}, {"frequency_cm-1": 61, "symmetry": "A", "relative_intensity": 0, "raman_active": true, "kinetic_energy": "Bi 84%"}, {"frequency_cm-1": 63, "symmetry": "A", "relative_intensity": 1, "raman_active": true, "kinetic_energy": "Bi 87%"}, {"frequency_cm-1": 64, "symmetry": "A", "relative_intensity": 0, "raman_active": true, "kinetic_energy": "Bi 85%"}, {"frequency_cm-1": 64, "symmetry": "A", "relative_intensity": 3, "raman_active": true, "kinetic_energy": "Bi 75%"}, {"frequency_cm-1": 67, "symmetry": "A", "relative_intensity": 0, "raman_active": true, "kinetic_energy": "Bi 85%"}, {"frequency_cm-1": 67, "symmetry": "A", "relative_intensity": 3, "raman_active": true, "kinetic_energy": "Bi 86%"}, {"frequency_cm-1": 70, "symmetry": "A", "relative_intensity": 1, "raman_active": true, "kinetic_energy": "Bi 81%"}, {"frequency_cm-1": 70, "symmetry": "A", "relative_intensity": 0, "raman_active": true, "kinetic_energy": "Bi 91%"}, {"frequency_cm-1": 71, "symmetry": "A", "relative_intensity": 0, "raman_active": true, "kinetic_energy": "Bi 87%"}, {"frequency_cm-1": 74, "symmetry": "A", "relative_intensity": 0, "raman_active": true, "kinetic_energy": "Bi 94%"}, {"frequency_cm-1": 74, "symmetry": "A", "relative_intensity": 0, "raman_active": true, "kinetic_energy": "Bi 90%"}, {"frequency_cm-1": 76, "symmetry": "A", "relative_intensity": 2, "raman_active": true, "kinetic_energy": "Bi 91%"}, {"frequency_cm-1": 90, "symmetry": "A", "relative_intensity": 0, "raman_active": true, "kinetic_energy": "Bi 78%, O 19%"}, {"frequency_cm-1": 91, "symmetry": "A", "relative_intensity": 1, "raman_active": true, "kinetic_energy": "Bi 60%, O 35%"}, {"frequency_cm-1": 92, "symmetry": "A", "relative_intensity": 0, "raman_active": true, "kinetic_energy": "Bi 82%, O 16%"}, {"frequency_cm-1": 95, "symmetry": "A", "relative_intensity": 0, "raman_active": true, "kinetic_energy": "Bi 73%, O 26%"}, {"frequency_cm-1": 96, "symmetry": "A", "relative_intensity": 1, "raman_active": true, "kinetic_energy": "Bi 82%, O 17%"}, {"frequency_cm-1": 98, "symmetry": "A", "relative_intensity": 2, "raman_active": true, "kinetic_energy": "Bi 85%"}, {"frequency_cm-1": 100, "symmetry": "A", "relative_intensity": 0, "raman_active": true, "kinetic_energy": "Bi 78%, O 21%"}, {"frequency_cm-1": 101, "symmetry": "A", "relative_intensity": 2, "raman_active": true, "kinetic_energy": "Bi 74%, O 25%"}, {"frequency_cm-1": 105, "symmetry": "A", "relative_intensity": 1, "raman_active": true, "kinetic_energy": "Bi 85%, O 15%"}, {"frequency_cm-1": 107, "symmetry": "A", "relative_intensity": 0, "raman_active": true, "kinetic_energy": "Bi 79%, O 21%"}, {"frequency_cm-1": 114, "symmetry": "A", "relative_intensity": 7, "raman_active": true, "kinetic_energy": "Bi 75%, O 25%"}, {"frequency_cm-1": 115, "symmetry": "A", "relative_intensity": 7, "raman_active": true, "kinetic_energy": "Bi 71%, O 28%"}, {"frequency_cm-1": 116, "symmetry": "A", "relative_intensity": 6, "raman_active": true, "kinetic_energy": "Bi 77%, O 22%"}, {"frequency_cm-1": 119, "symmetry": "A", "relative_intensity": 4, "raman_active": true, "kinetic_energy": "Bi 76%, O 24%"}, {"frequency_cm-1": 124, "symmetry": "A", "relative_intensity": 3, "raman_active": true, "kinetic_energy": "Bi 63%, O 36%"}, {"frequency_cm-1": 125, "symmetry": "A", "relative_intensity": 4, "raman_active": true, "kinetic_energy": "Bi 52%, O 45%"}, {"frequency_cm-1": 127, "symmetry": "A", "relative_intensity": 0, "raman_active": true, "kinetic_energy": "Bi 81%, O 18%"}, {"frequency_cm-1": 130, "symmetry": "A", "relative_intensity": 0, "raman_active": true, "kinetic_energy": "O 72%, Bi 28%"}, {"frequency_cm-1": 132, "symmetry": "A", "relative_intensity": 1, "raman_active": true, "kinetic_energy": "O 67%, Bi 33%"}, {"frequency_cm-1": 134, "symmetry": "A", "relative_intensity": 9, "raman_active": true, "kinetic_energy": "O 70%, Bi 30%"}, {"frequency_cm-1": 136, "symmetry": "A", "relative_intensity": 9, "raman_active": true, "kinetic_energy": "O 69%, Bi 31%"}, {"frequency_cm-1": 137, "symmetry": "A", "relative_intensity": 7, "raman_active": true, "kinetic_energy": "O 70%, Bi 30%"}, {"frequency_cm-1": 143, "symmetry": "A", "relative_intensity": 1, "raman_active": true, "kinetic_energy": "Bi 90%"}, {"frequency_cm-1": 152, "symmetry": "A", "relative_intensity": 3, "raman_active": true, "kinetic_energy": "Bi 88%"}, {"frequency_cm-1": 159, "symmetry": "A", "relative_intensity": 15, "raman_active": true, "kinetic_energy": "Bi 71%, O 29%"}, {"frequency_cm-1": 160, "symmetry": "A", "relative_intensity": 18, "raman_active": true, "kinetic_energy": "Bi 71%, O 29%"}, {"frequency_cm-1": 166, "symmetry": "A", "relative_intensity": 1, "raman_active": true, "kinetic_energy": "Bi 54%, O 46%"}, {"frequency_cm-1": 170, "symmetry": "A", "relative_intensity": 1, "raman_active": true, "kinetic_energy": "Bi 90%"}, {"frequency_cm-1": 188, "symmetry": "A", "relative_intensity": 60, "raman_active": true, "kinetic_energy": "O 68%, Bi 32%"}, {"frequency_cm-1": 193, "symmetry": "A", "relative_intensity": 72, "raman_active": true, "kinetic_energy": "O 74%, Bi 26%"}, {"frequency_cm-1": 200, "symmetry": "A", "relative_intensity": 93, "raman_active": true, "kinetic_energy": "O 73%, Bi 27%"}, {"frequency_cm-1": 202, "symmetry": "A", "relative_intensity": 100, "raman_active": true, "kinetic_energy": "O 72%, Bi 28%"}, {"frequency_cm-1": 205, "symmetry": "A", "relative_intensity": 17, "raman_active": true, "kinetic_energy": "O 82%, Bi 18%"}, {"frequency_cm-1": 210, "symmetry": "A", "relative_intensity": 0, "raman_active": true, "kinetic_energy": "O 89%"}, {"frequency_cm-1": 213, "symmetry": "A", "relative_intensity": 1, "raman_active": true, "kinetic_energy": "O 87%"}, {"frequency_cm-1": 214, "symmetry": "A", "relative_intensity": 2, "raman_active": true, "kinetic_energy": "O 87%"}, {"frequency_cm-1": 234, "symmetry": "A", "relative_intensity": 5, "raman_active": true, "kinetic_energy": "O 81%, Bi 19%"}, {"frequency_cm-1": 238, "symmetry": "A", "relative_intensity": 70, "raman_active": true, "kinetic_energy": "O 85%"}, {"frequency_cm-1": 244, "symmetry": "A", "relative_intensity": 3, "raman_active": true, "kinetic_energy": "O 87%", "motion": "stretches Bi–O"}, {"frequency_cm-1": 250, "symmetry": "A", "relative_intensity": 45, "raman_active": true, "kinetic_energy": "O 89%", "motion": "stretches Bi–O"}, {"frequency_cm-1": 261, "symmetry": "A", "relative_intensity": 0, "raman_active": true, "kinetic_energy": "O 86%"}, {"frequency_cm-1": 270, "symmetry": "A", "relative_intensity": 8, "raman_active": true, "kinetic_energy": "O 88%"}, {"frequency_cm-1": 273, "symmetry": "A", "relative_intensity": 20, "raman_active": true, "kinetic_energy": "O 92%"}, {"frequency_cm-1": 276, "symmetry": "A", "relative_intensity": 8, "raman_active": true, "kinetic_energy": "O 90%"}, {"frequency_cm-1": 279, "symmetry": "A", "relative_intensity": 41, "raman_active": true, "kinetic_energy": "O 95%"}, {"frequency_cm-1": 280, "symmetry": "A", "relative_intensity": 23, "raman_active": true, "kinetic_energy": "O 94%"}, {"frequency_cm-1": 282, "symmetry": "A", "relative_intensity": 19, "raman_active": true, "kinetic_energy": "O 89%"}, {"frequency_cm-1": 286, "symmetry": "A", "relative_intensity": 30, "raman_active": true, "kinetic_energy": "O 93%"}, {"frequency_cm-1": 289, "symmetry": "A", "relative_intensity": 16, "raman_active": true, "kinetic_energy": "O 92%"}, {"frequency_cm-1": 292, "symmetry": "A", "relative_intensity": 3, "raman_active": true, "kinetic_energy": "O 90%"}, {"frequency_cm-1": 295, "symmetry": "A", "relative_intensity": 18, "raman_active": true, "kinetic_energy": "O 97%"}, {"frequency_cm-1": 296, "symmetry": "A", "relative_intensity": 2, "raman_active": true, "kinetic_energy": "O 94%"}, {"frequency_cm-1": 303, "symmetry": "A", "relative_intensity": 2, "raman_active": true, "kinetic_energy": "O 93%", "motion": "bends WO₄ groups"}, {"frequency_cm-1": 308, "symmetry": "A", "relative_intensity": 1, "raman_active": true, "kinetic_energy": "O 97%", "motion": "bends WO₄ groups"}, {"frequency_cm-1": 311, "symmetry": "A", "relative_intensity": 0, "raman_active": true, "kinetic_energy": "O 95%"}, {"frequency_cm-1": 317, "symmetry": "A", "relative_intensity": 1, "raman_active": true, "kinetic_energy": "O 96%"}, {"frequency_cm-1": 321, "symmetry": "A", "relative_intensity": 2, "raman_active": true, "kinetic_energy": "O 96%"}, {"frequency_cm-1": 328, "symmetry": "A", "relative_intensity": 13, "raman_active": true, "kinetic_energy": "O 96%", "motion": "stretches Bi–O"}, {"frequency_cm-1": 330, "symmetry": "A", "relative_intensity": 13, "raman_active": true, "kinetic_energy": "O 95%"}, {"frequency_cm-1": 336, "symmetry": "A", "relative_intensity": 14, "raman_active": true, "kinetic_energy": "O 96%", "motion": "stretches Bi–O"}, {"frequency_cm-1": 340, "symmetry": "A", "relative_intensity": 22, "raman_active": true, "kinetic_energy": "O 97%", "motion": "stretches Bi–O"}, {"frequency_cm-1": 351, "symmetry": "A", "relative_intensity": 1, "raman_active": true, "kinetic_energy": "O 99%"}, {"frequency_cm-1": 378, "symmetry": "A", "relative_intensity": 2, "raman_active": true, "kinetic_energy": "O 100%", "motion": "stretches Bi–O"}, {"frequency_cm-1": 378, "symmetry": "A", "relative_intensity": 5, "raman_active": true, "kinetic_energy": "O 99%", "motion": "stretches Bi–O"}, {"frequency_cm-1": 414, "symmetry": "A", "relative_intensity": 7, "raman_active": true, "kinetic_energy": "O 99%", "motion": "stretches Bi–O"}, {"frequency_cm-1": 420, "symmetry": "A", "relative_intensity": 0, "raman_active": true, "kinetic_energy": "O 99%", "motion": "stretches Bi–O"}, {"frequency_cm-1": 430, "symmetry": "A", "relative_intensity": 2, "raman_active": true, "kinetic_energy": "O 99%", "motion": "stretches Bi–O"}, {"frequency_cm-1": 431, "symmetry": "A", "relative_intensity": 1, "raman_active": true, "kinetic_energy": "O 99%", "motion": "stretches Bi–O"}, {"frequency_cm-1": 435, "symmetry": "A", "relative_intensity": 2, "raman_active": true, "kinetic_energy": "O 99%", "motion": "stretches Bi–O"}, {"frequency_cm-1": 445, "symmetry": "A", "relative_intensity": 2, "raman_active": true, "kinetic_energy": "O 99%", "motion": "stretches Bi–O"}, {"frequency_cm-1": 451, "symmetry": "A", "relative_intensity": 0, "raman_active": true, "kinetic_energy": "O 100%", "motion": "stretches Bi–O"}, {"frequency_cm-1": 470, "symmetry": "A", "relative_intensity": 58, "raman_active": true, "kinetic_energy": "O 97%", "motion": "stretches Bi–O"}, {"frequency_cm-1": 472, "symmetry": "A", "relative_intensity": 56, "raman_active": true, "kinetic_energy": "O 97%", "motion": "stretches Bi–O"}, {"frequency_cm-1": 475, "symmetry": "A", "relative_intensity": 29, "raman_active": true, "kinetic_energy": "O 96%", "motion": "stretches Bi–O"}, {"frequency_cm-1": 489, "symmetry": "A", "relative_intensity": 11, "raman_active": true, "kinetic_energy": "O 97%", "motion": "stretches Bi–O"}, {"frequency_cm-1": 490, "symmetry": "A", "relative_intensity": 12, "raman_active": true, "kinetic_energy": "O 97%", "motion": "stretches Bi–O"}, {"frequency_cm-1": 499, "symmetry": "A", "relative_intensity": 0, "raman_active": true, "kinetic_energy": "O 97%", "motion": "stretches Bi–O"}, {"frequency_cm-1": 505, "symmetry": "A", "relative_intensity": 0, "raman_active": true, "kinetic_energy": "O 97%", "motion": "stretches Bi–O"}, {"frequency_cm-1": 509, "symmetry": "A", "relative_intensity": 0, "raman_active": true, "kinetic_energy": "O 97%", "motion": "stretches Bi–O"}, {"frequency_cm-1": 514, "symmetry": "A", "relative_intensity": 0, "raman_active": true, "kinetic_energy": "O 98%", "motion": "stretches Bi–O"}, {"frequency_cm-1": 530, "symmetry": "A", "relative_intensity": 1, "raman_active": true, "kinetic_energy": "O 97%", "motion": "stretches Bi–O"}, {"frequency_cm-1": 548, "symmetry": "A", "relative_intensity": 2, "raman_active": true, "kinetic_energy": "O 97%", "motion": "stretches Bi–O"}, {"frequency_cm-1": 600, "symmetry": "A", "relative_intensity": 62, "raman_active": true, "kinetic_energy": "O 97%", "motion": "stretches Bi–O"}, {"frequency_cm-1": 605, "symmetry": "A", "relative_intensity": 95, "raman_active": true, "kinetic_energy": "O 97%", "motion": "stretches Bi–O"}, {"frequency_cm-1": 612, "symmetry": "A", "relative_intensity": 29, "raman_active": true, "kinetic_energy": "O 97%", "motion": "stretches Bi–O"}, {"frequency_cm-1": 615, "symmetry": "A", "relative_intensity": 4, "raman_active": true, "kinetic_energy": "O 96%", "motion": "stretches Bi–O"}, {"frequency_cm-1": 615, "symmetry": "A", "relative_intensity": 20, "raman_active": true, "kinetic_energy": "O 97%", "motion": "stretches Bi–O"}, {"frequency_cm-1": 627, "symmetry": "A", "relative_intensity": 81, "raman_active": true, "kinetic_energy": "O 96%", "motion": "stretches Bi–O"}, {"frequency_cm-1": 811, "symmetry": "A", "relative_intensity": 45, "raman_active": true, "kinetic_energy": "O 88%", "motion": "stretches W–O antisymmetrically"}, {"frequency_cm-1": 818, "symmetry": "A", "relative_intensity": 38, "raman_active": true, "kinetic_energy": "O 88%", "motion": "stretches W–O antisymmetrically"}, {"frequency_cm-1": 826, "symmetry": "A", "relative_intensity": 38, "raman_active": true, "kinetic_energy": "O 88%", "motion": "stretches W–O antisymmetrically"}, {"frequency_cm-1": 935, "symmetry": "A", "relative_intensity": 0, "raman_active": true, "kinetic_energy": "O 100%", "motion": "stretches W–O symmetrically"}]}, "structure": {"cell": {"a": 8.773, "b": 8.8, "c": 10.597, "alpha": 114.23, "beta": 114.21, "gamma": 89.84}, "sites": [["Bi", "1a", 0, 0, 0], ["Bi", "1a", 0.0245, 0.4951, 0.3381], ["Bi", "1a", 0.0817, 0.9403, 0.6553], ["Bi", "1a", 0.1195, 0.4359, 0.0056], ["Bi", "1a", 0.2098, 0.872, 0.3162], ["Bi", "1a", 0.2791, 0.3493, 0.6588], ["Bi", "1a", 0.3452, 0.7786, 0.0061], ["Bi", "1a", 0.4249, 0.2823, 0.3375], ["Bi", "1a", 0.4896, 0.7442, 0.6555], ["Bi", "1a", 0.6183, 0.6896, 0.3416], ["Bi", "1a", 0.6874, 0.1558, 0.6603], ["Bi", "1a", 0.7745, 0.6607, -0.0007], ["Bi", "1a", 0.8266, 0.0866, 0.3356], ["Bi", "1a", 0.9086, 0.5609, 0.6925], ["W", "1a", 0.54, 0.1918, 0.9698], ["O", "1a", 0.0141, 0.6211, 0.1609], ["O", "1a", 0.0412, 0.033, 0.4832], ["O", "1a", 0.0638, 0.403, 0.5131], ["O", "1a", 0.1016, 0.8205, 0.8466], ["O", "1a", 0.1576, 0.518, 0.846], ["O", "1a", 0.1776, 0.3402, 0.244], ["O", "1a", 0.2252, 0.7109, 0.4849], ["O", "1a", 0.2555, 0.9786, 0.1557], ["O", "1a", 0.3127, 0.6776, 0.1627], ["O", "1a", 0.3793, 0.222, 0.4908], ["O", "1a", 0.4244, 0.3452, 0.0391], ["O", "1a", 0.4349, 0.5921, 0.7539], ["O", "1a", 0.4428, 0.0998, 0.7641], ["O", "1a", 0.5566, 0.8886, 0.494], ["O", "1a", 0.5527, 0.5485, 0.5], ["O", "1a", 0.5371, 0.0273, 0.0267], ["O", "1a", 0.6703, 0.8464, 0.245], ["O", "1a", 0.7538, 0.2874, 0.0369], ["O", "1a", 0.7362, 0.2216, 0.5088], ["O", "1a", 0.7988, 0.7623, 0.8463], ["O", "1a", 0.8593, 0.4635, 0.8468], ["O", "1a", 0.8854, 0.7263, 0.5078], ["O", "1a", 0.9345, 0.0957, 0.7559], ["O", "1a", 0.9517, 0.9145, 0.154]], "relaxed_in": "r²SCAN", "starting_structure": "a calculated one from the Materials Project"}, "ground_state": {"method": "r²SCAN", "program": "dft", "energy_above_hull_meV_per_atom": 5, "magnetic_order": "none"}, "notes_on_the_results": {"notes": ["The second strongest line, at 605 cm⁻¹, is 95% as strong as the strongest, so a small error could make them change places.", "The Born charges, as means over directions and each element's atoms, are 4.02 for Bi, 4.28 for W and −2.52 for O. A line's dipole needn't follow from the mean Born charges, since their principal values run from 2.31 to 5.21 for Bi and from −4.08 to −0.88 for O.", "The lowest vibration at Γ, at 24 cm⁻¹, is too near zero to tell whether the crystal would distort.", "The remaining notes are on the crystal's structure and ground state.", "The crystal's relaxation moved far from the starting structure.", "Learned potentials relaxed some other structures of this formula and put them higher, and DFT didn't calculate them, so one may still be lower.", "The ground state's band edges weren't searched for again with spin–orbit coupling, so its gap with that may be too wide.", "Without spin–orbit coupling, a wide gap in r²SCAN of an oxide of Bi is typically within about 10% of the measured edge of absorption."]}, "run_times": {"this_property": ["r²SCAN DFPT Γ-point phonons, permittivity and Born charges with their ground state (39 atoms, 3×3×3 k-mesh, further k-points of its own for the field's response): 19 s on one H100 GPU."]}}